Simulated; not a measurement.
{"property": "core-level binding energies and their shifts (XPS)", "surface": "bare TiN(100)", "species": "What this step leaves on the surface.", "step": "Dissociative adsorption, on bare TiN(100): Si₂H₆ dissociates at its bond to SiH₃", "equation": "Si₂H₆ → SiH₃* + SiH₃*", "notation": "A star marks what is bound to the surface. SiH₃ is silyl.", "molecules": ["Si₂H₆, disilane"], "series": ["Core levels after a step on several surfaces: Si₂H₆ dissociates at its bond to SiH₃, changing the surface", "Core levels after a step on bare TiN(100): SiH₃L dissociates at its bond to L, changing the ligand L"], "slab": "The slab was cut from the bulk crystal, with 4 atomic layers. The lowest 2 are held at the bulk's places. Here its cell has 52 Ti, 52 N, 2 Si and 6 H in all, on 1.16 nm², which makes 0.86 of the added species per nm².", "definition": "A binding energy is the energy that takes one electron out of that atom's core shell, with the other electrons relaxed and the nuclei held, as in the main line of an X-ray photoelectron spectrum (XPS). It counts from the Fermi level. For a shift from a gas, the clean face's work function is added. A shift is this line less the other, so that a positive one is a higher binding energy. Its initial-state part is the change in the depth of the shell's Kohn–Sham level without a hole, and its final-state part is the rest, which is negative where the hole is better screened. Satellites, multiplets and vibrations are left out.", "method": "Plane-wave PAW DFT in VASP 6.6.1, in r²SCAN, RPBE and PBEsol, all on that one structure, with a cutoff of 450 eV, real-space projectors, Gaussian smearing of 0.15 eV, a Γ-centred 3×3 mesh, and the Coulomb kernel cut off across the vacuum. The PAW files are Ti_sv, N_GW, Si_GW and H. Each energy is the difference of two self-consistent total energies, with and without the hole (ΔSCF). The hole is spherical and has no spin, and the rest of the core is frozen. The runs have no spin. The electron goes to the Fermi level. Our own classical correction, for a charge and its mirror image with the calculated dipole, takes out the repulsion of the hole's periodic images. Charges are Bader's, from critic2, and count the hole's own. They're only a rough guide to a shift, since a hole makes its atom's basin swell, and the border between two atoms of one element moves easily. So a species' gain of Bader electrons overstates what the hole draws from the slab, most of all where its atom is bonded to the surface. A bond here is a distance within about 0.4 Å of the sum of two covalent radii. For H that is 0.3 Å, so a line's fragment may be named without an H that bridges to the surface.", "scale": "The calculation gives only differences, so each functional is made to match one measured line of each element, which no shift depends on: Si 2p3/2 at 107.1 eV in SiH4 gas (our estimate from the 107.3 eV that Ozaki et al., 2016 give for Si 2p, which we take for the doublet's centre); Ti 2p3/2 at 453.8 eV from the Fermi level in titanium (as given by the X-Ray Data Booklet); N 1s at 405.52 eV in NH3 gas (as given by Jana and Herbert, 2023).", "known_errors": "Our lab check was on faces of metals, clean and with atoms or small molecules. r²SCAN missed 19 measured shifts of the substrate's own top atoms by 0.07 eV on average, or 20% of their mean size (RPBE by 0.06 eV and PBEsol by 0.06 eV), and by 0.1 at most, and had the right sign in 15 of the 15 of 0.2 eV or more. It missed 34 binding energies by 0.20 eV on average, or 0.05% (RPBE by 0.26 eV and PBEsol by 0.27 eV), and by 0.7 at most. In a change of those from one species or surface to another it missed by 0.29 eV, or 23% of the changes' mean size. That met our own marks. It had no case like this one, with such a species on this sort of substrate, so these values' errors may be larger. The scale of Ti is set in a metallic crystal, and carries over to other materials less well. On such scales r²SCAN's binding energies of gases were off from measurements by -0.1 to +0.1 eV for Sn, -1.2 to -0.3 eV for Ti, -1.1 to -0.3 eV for Cr, +0.3 to +0.4 eV for Fe and +0.2 to +0.9 eV for Co (at most 0.3%), and no other element was tested. A distance between such a line and another element's has that error too, and shifts between like compounds should be surer. On the molecules by which we chose the PAW files, r²SCAN's shifts differed on average from those of all-electron PySCF, whose whole core relaxes, by 0.18 eV for Si (7%; 6 molecules; 0.11 eV in the final-state part alone), 0.09 eV for Ti (3%; 3 molecules; 0.10 eV in the final-state part alone) and 0.04 eV for N (1%; 8 molecules; 0.02 eV in the final-state part alone). In tests on Al, Cu or Ru, a line moved by 0.02 eV on average and 0.07 at most with the holes twice as far apart, at the same coverage (6 holes, in PBEsol); by 0.01 eV on average and 0.02 at most with a finer k-mesh (6 holes, in PBEsol); by 0.04 eV on average and 0.14 at most with a cutoff of 600 eV and exact projectors (6 holes, in r²SCAN). At the top of a tall species the holes' distance moved one by 0.11 eV. No thicker slab of a metal was tested. No shift of a surface species from a free molecule was checked against measurements, and such a one also has the error of the face's vacuum level. The lines are for this coverage, and include the field of the species in the other cells. In three PBEsol tests outside metals, a quarter of the coverage moved a line by 0.14 to 0.37 eV, or 14 to 27% of the species' change to the vacuum level. A line also depends on its structure: bonds 0.02 Å shorter moved one molecule's Hf 4f by 0.22 eV.", "substrate": {"about": "Its own lines are of a hole in a supercell of 128 atoms of the bulk crystal, at the slab's calculated lattice. The scales' crystals have lattices of their own, so even a pure metal's line can differ a little from the one that sets its scale.", "binding_energy_eV": {"Ti 2p3/2": {"r²SCAN": 454.73, "RPBE": 454.75, "PBEsol": 454.76}, "N 1s": {"r²SCAN": 397.22, "RPBE": 397.22, "PBEsol": 397.43}}, "clean_face's_work_function_eV": {"r²SCAN": 2.71, "RPBE": 2.63, "PBEsol": 2.91}, "work_function_with_the_species_in_r²SCAN_eV": 3.36}, "lines": [{"line": "Si 2p3/2", "atom": "Si1", "which_is": "Si in SiH3, bonded to 3 H, and to N of the surface", "atoms_like_it_with_itself": 1, "bond_lengths_ang": {"H": [1.48, 1.51, 1.54], "surface N": [1.72]}, "height_over_the_clean_face's_outermost_heavy_atom_ang": 1.8, "binding_energy_eV": {"r²SCAN": 101.82, "RPBE": 101.69, "PBEsol": 101.62}, "shifts": [{"from": "free Si2H6's Si bonded to 3 H and Si", "eV": {"r²SCAN": -2.05, "RPBE": -2.26, "PBEsol": -2.09}, "initial-state_part_in_r²SCAN_eV": 0.45, "final-state_part_in_r²SCAN_eV": -2.5}], "in_r²SCAN": {"bader_charge_without_and_with_the_hole_e": [2.69, 1.78], "species'_gain_of_bader_electrons_with_the_hole": 0.86, "correction_for_the_hole's_images_already_included_eV": -0.01}}, {"line": "Si 2p3/2", "atom": "Si2", "which_is": "Si in SiH3, bonded to 3 H, and to 2 Ti of the surface", "atoms_like_it_with_itself": 1, "bond_lengths_ang": {"H": [1.5, 1.51, 1.56], "surface Ti": [2.65, 3.04]}, "height_over_the_clean_face's_outermost_heavy_atom_ang": 2.4, "binding_energy_eV": {"r²SCAN": 99.94, "RPBE": 99.94, "PBEsol": 99.94}, "shifts": [{"from": "free Si2H6's Si bonded to 3 H and Si", "eV": {"r²SCAN": -3.94, "RPBE": -4.0, "PBEsol": -3.78}, "initial-state_part_in_r²SCAN_eV": -1.35, "final-state_part_in_r²SCAN_eV": -2.59}], "in_r²SCAN": {"bader_charge_without_and_with_the_hole_e": [1.48, 0.89], "species'_gain_of_bader_electrons_with_the_hole": 0.64, "correction_for_the_hole's_images_already_included_eV": -0.04}}, {"line": "Ti 2p3/2", "atom": "Ti3", "which_is": "surface Ti bonded to 5 N and H, and to Si of the species", "atoms_like_it_with_itself": 1, "bond_lengths_ang": {"N": [2.07, 2.11, 2.12, 2.13, 2.14], "H": [2.08], "species Si": [3.04]}, "height_over_the_clean_face's_outermost_heavy_atom_ang": -0.1, "binding_energy_eV": {"r²SCAN": 454.83, "RPBE": 454.83, "PBEsol": 454.83}, "shifts": [{"from": "the substrate's own line", "eV": {"r²SCAN": 0.1, "RPBE": 0.08, "PBEsol": 0.07}, "initial-state_part_in_r²SCAN_eV": 0.19, "final-state_part_in_r²SCAN_eV": -0.09}], "in_r²SCAN": {"bader_charge_without_and_with_the_hole_e": [1.82, 1.44], "correction_for_the_hole's_images_already_included_eV": 0.0}}, {"line": "N 1s", "atom": "N4", "which_is": "surface N bonded to 5 Ti, and to Si of the species", "atoms_like_it_with_itself": 1, "bond_lengths_ang": {"Ti": [2.23, 2.23, 2.26, 2.26, 2.27], "species Si": [1.72]}, "height_over_the_clean_face's_outermost_heavy_atom_ang": 0.2, "binding_energy_eV": {"r²SCAN": 397.79, "RPBE": 397.72, "PBEsol": 397.9}, "shifts": [{"from": "the substrate's own line", "eV": {"r²SCAN": 0.57, "RPBE": 0.5, "PBEsol": 0.47}, "initial-state_part_in_r²SCAN_eV": 0.27, "final-state_part_in_r²SCAN_eV": 0.3}], "in_r²SCAN": {"bader_charge_without_and_with_the_hole_e": [-2.11, -1.68], "correction_for_the_hole's_images_already_included_eV": 0.0}}, {"line": "Ti 2p3/2", "atom": "Ti5", "which_is": "surface Ti bonded to 5 N and H", "atoms_like_it_with_itself": 1, "bond_lengths_ang": {"N": [2.01, 2.04, 2.13, 2.13, 2.26], "H": [2.12]}, "height_over_the_clean_face's_outermost_heavy_atom_ang": -0.1, "binding_energy_eV": {"r²SCAN": 454.68, "RPBE": 454.7, "PBEsol": 454.7}, "shifts": [{"from": "the substrate's own line", "eV": {"r²SCAN": -0.04, "RPBE": -0.05, "PBEsol": -0.06}, "initial-state_part_in_r²SCAN_eV": 0.01, "final-state_part_in_r²SCAN_eV": -0.05}], "in_r²SCAN": {"bader_charge_without_and_with_the_hole_e": [1.78, 1.4], "correction_for_the_hole's_images_already_included_eV": 0.0}}, {"line": "Ti 2p3/2", "atom": "Ti6", "which_is": "surface Ti bonded to 5 N, and to Si of the species", "atoms_like_it_with_itself": 1, "bond_lengths_ang": {"N": [2.03, 2.12, 2.12, 2.16, 2.23], "species Si": [2.65]}, "height_over_the_clean_face's_outermost_heavy_atom_ang": 0.0, "binding_energy_eV": {"r²SCAN": 454.69, "RPBE": 454.67, "PBEsol": 454.65}, "shifts": [{"from": "the substrate's own line", "eV": {"r²SCAN": -0.04, "RPBE": -0.09, "PBEsol": -0.11}, "initial-state_part_in_r²SCAN_eV": -0.02, "final-state_part_in_r²SCAN_eV": -0.02}], "in_r²SCAN": {"bader_charge_without_and_with_the_hole_e": [1.76, 1.37], "correction_for_the_hole's_images_already_included_eV": 0.0}}], "agreement_of_the_functionals": {"shifts_whose_sign_they_agree_on": 3, "shifts_whose_sign_they_disagree_on": 0, "other_shifts_within_0.1_eV_of_zero_in_one_or_more": 3, "their_mean_span": "0.11 eV, or 10% of the shifts' mean size"}, "clean_face's_top_atoms'_binding_energies_in_r²SCAN_eV": ["N bonded to 5 Ti, 0.0 Å deep: 396.83", "Ti bonded to 5 N, 0.2 Å deep: 454.80", "N bonded to 6 Ti, 2.2 Å deep: 397.44", "Ti bonded to 6 N, 2.2 Å deep: 454.55"], "structure": {"about": "In Å, with z along the outward normal. The atoms with lines are numbered, and the rest of the species and the slab's nearest atoms follow.", "cell_ang": [[10.77, 0.0, 0.0], [0.0, 10.77, 0.0], [0.0, 0.0, 20.0]], "atoms": ["Si1 0.00 0.00 0.00", "Si2 3.21 1.14 0.53", "Ti3 4.08 2.72 -1.91", "N4 0.37 -0.20 -1.67", "Ti5 -1.83 -0.63 -1.95", "Ti6 2.55 0.24 -1.86", "H 4.34 0.48 1.27", "H 3.96 2.46 0.14", "H 2.36 1.73 1.63", "H -1.47 -0.44 0.13", "H -0.05 1.47 0.34", "H 0.71 -0.81 1.02", "N -3.80 -1.03 -1.82", "N 4.54 0.63 -1.89", "N -1.71 -0.60 -3.99", "N 4.08 2.71 -3.98", "N 3.67 4.79 -1.84", "N 2.42 0.23 -3.98", "N 2.85 -1.86 -1.84", "N 6.16 3.13 -1.84", "N -1.29 -2.68 -1.83", "N -2.13 1.48 -1.86", "N 1.99 2.33 -1.90", "Ti 0.80 -2.37 -1.99", "Ti 0.37 -0.18 -3.94", "Ti -0.07 2.01 -1.97", "Ti -3.77 -1.02 -3.99", "Ti 4.47 0.65 -3.99", "Ti -1.30 -2.65 -3.99", "Ti -2.11 1.45 -3.99", "Ti -3.37 -3.11 -1.99", "Ti 4.94 -1.45 -1.99", "Ti -4.22 1.07 -1.99", "Ti 3.68 4.76 -4.00", "Ti 2.02 2.27 -3.98", "Ti 6.14 3.12 -4.00"]}, "run_times": ["the ground state of a slab in VASP, in PBEsol and then RPBE and then r²SCAN (112 atoms): 2,981 s on 16 vCPUs (Intel Xeon).", "a core hole of a slab in VASP, in PBEsol and then RPBE and then r²SCAN, 6 runs (112 atoms): 2,326 to 5,112 s each on 16 vCPUs (AMD EPYC, Intel Xeon)."]}